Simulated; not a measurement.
{"material": "Cr(110) on LaOBr(001) (matlockite structure)", "family": "metal films on oxides and halides", "design": {"metal": "Cr(110)", "substrate": "LaOBr(001)"}, "interface": "Cr(110) on LaOBr(001) (matlockite structure)", "metal_structure": "bcc", "model": "A clean film on a clean face, at 0 K. It is strained to a common cell with at least six of its atoms to a layer, and never to a smaller one or a multiple of that, even where the two lattices match, so it usually meets the face at many different sites. The work of adhesion is the work to part them, or twice the metal's surface energy if that is less. The contact angle follows from it by the Young–Dupré equation.", "method": "r²SCAN+rVV10 with PAW at 450 eV, in our DFT code. The learned potential PET-MAD searched for the face's reconstruction and the film's placing, and DFT relaxed the lowest that it found, with the ceramic's lower half held and the film's outer layers rigid. There is no dipole correction. Each material's crystal and surface energy, and an insulator's band edges, were calculated once beforehand, and aren't among this design's timed runs.", "check_against_measurements": {"summary": "The work of adhesion was compared with published wetting, mostly read at second hand (Harding 1970, Ogino 1973, Li 1992, Gladkikh 2015, and others). Nearly all is of liquid drops, whose works were divided by 0.78, the median ratio of the liquids' measured tensions to the calculated surface energies. On 46 pairs, changes were 0.73 J/m² off, against 0.84 for predicting none, but changes of substrate alone were no better than predicting none, and Fe, Co and Ni on silica came out about 1 J/m² too low. So the least change is supported only for a change of metal. A single contact angle, fitted to all pairs, does better, at 0.60. Pairs that reacted in the laboratory were left out, though some are allowed here, such as Ti on MgO. The angle was not scored, and the height and the barrier are unchecked. Three pairs that were found later, on Y₂O₃ and BaTiO₃, were missed by 0.4 to 0.6 J/m², and leave those figures nearly as they are. Only 16 of the listed crystals were compared, so the rest are unchecked, as are films of Sb, Bi and compounds.", "properties": {"work of adhesion": {"bar": "missed, with an error in a change of 0.73 J/m² where at most 0.45 was allowed, and 73% of signs right where 80% were needed", "least_change_taken_as_resolved": "0.8 J/m²"}}, "failed": {"a work of adhesion's change between two substrates": "an error in a change of 0.68 J/m², against a bar of 0.45 and 0.60 for predicting no change"}}, "warnings": ["This method makes chromium far too magnetic, with 2.4 to 2.8 μB inside test films and a lattice constant of 2.945 Å in our DFT code, and 2.7 μB and 2.950 Å for the crystal in VASP, against a measured 0.62 μB and 2.884 Å (as quoted by Harris-Lee et al. 2021, arXiv:2103.02532). Held nonmagnetic, in cells of other strains, its surface energy was a quarter higher, and its work to part about 0.1 J/m² higher on three oxides and 1.0 higher on one nitride. So its values needn't be real chromium's.", "The pair was screened for reactions by a potential with no spin, which can miss this metal's."], "work_of_adhesion_J_per_m2": 0.59, "work_to_part_J_per_m2": 0.59, "work_to_part_before_sides_relax_J_per_m2": 0.67, "work_to_part_by_PET_MAD_J_per_m2": 0.33, "given_back_as_sides_relax_J_per_m2": {"film": 0.01, "ceramic": 0.07}, "contact_angle_degrees": 144, "metal_surface_energy_J_per_m2": 3.13, "ceramic_surface_energy_mean_of_both_faces_J_per_m2": 0.23, "first_layer_above_highest_ceramic_atom_angstrom": 2.3, "first_layer_to_nearest_ceramic_atom": {"Cr–Br": {"least_angstrom": 2.57, "mean_angstrom": 2.9, "film_atoms": 8, "film_atoms_near_the_least": 5, "near_means_within_angstrom": 0.35}, "Cr–La": {"least_angstrom": 3.89, "mean_angstrom": 4.17, "film_atoms": 8, "film_atoms_near_the_least": 5, "near_means_within_angstrom": 0.35}, "Cr–O": {"least_angstrom": 5.04, "mean_angstrom": 5.14, "film_atoms": 8, "film_atoms_near_the_least": 8, "near_means_within_angstrom": 0.35}}, "in_the_top_angstrom_of_a_cell_of_the_bare_face": "1 Br", "area_angstrom2": 51.5, "film_principal_strains": [0.0552, -0.0052], "angle_as_laid_between_film_shortest_in_plane_bond_and_face_shortest_repeat_degrees": 11.3, "k_mesh": [5, 3, 1], "electron_barrier_with_HSE06_edges_eV": 1.26, "ceramic_HSE06_gap_on_its_mesh_eV": 5.18, "barrier_range_over_the_middle_atoms_eV": 0.07, "barrier_definition": "The bulk's HSE06 conduction edge, lined up on the electrostatic potential at the slab's middle atoms, less the slab's r²SCAN+rVV10 Fermi level. The range is the span of those atoms' line-ups. That span is between single sites of a thin, relaxed slab, and isn't the mean's error. In 173 test designs the innermost atoms alone moved the mean by at most about 0.25 eV.", "bulk_HSE06_and_r2SCAN_edges_seconds_on_16_CPUs": 27, "crystals": ["LaOBr is indexed in P4/nmm, with a = 4.143 Å, c = 7.410 Å, as DFT relaxed it. It started from the Crystallography Open Database's entry 1530049, which PET-MAD relaxed first."], "structure_relaxed_by_PET_MAD": {"cell_angstrom": [[4.143, 4.143, 0.0], [-8.287, 4.143, 0.0], [0.0, 0.0, 31.984]], "elements": ["Br", "Br", "Br", "La", "La", "La", "O", "O", "O", "O", "O", "O", "La", "La", "La", "Br", "Br", "Br", "Br", "Br", "Br", "La", "La", "La", "O", "O", "O", "O", "O", "O", "La", "La", "La", "Br", "Br", "Br", "Cr", "Cr", "Cr", "Cr", "Cr", "Cr", "Cr", "Cr", "Cr", "Cr", "Cr", "Cr", "Cr", "Cr", "Cr", "Cr", "Cr", "Cr", "Cr", "Cr", "Cr", "Cr", "Cr", "Cr", "Cr", "Cr", "Cr", "Cr", "Cr", "Cr", "Cr", "Cr"], "positions_angstrom": [[-2.073, 4.141, 5.5], [-6.217, 4.141, 5.5], [2.07, 4.141, 5.5], [-4.145, 6.213, 7.087], [-0.002, 2.07, 7.087], [-0.002, 6.213, 7.087], [-4.146, 4.142, 8.278], [4.141, 4.142, 8.278], [-0.002, 4.142, 8.278], [-2.074, 6.214, 8.278], [2.07, 2.07, 8.278], [-2.074, 2.07, 8.278], [-2.074, 4.142, 9.472], [-6.217, 4.142, 9.472], [2.07, 4.142, 9.472], [-4.143, 6.215, 10.97], [0.0, 2.072, 10.97], [-4.143, 2.072, 10.97], [-2.089, 4.154, 13.09], [-6.192, 4.138, 13.092], [2.078, 4.137, 13.088], [-4.116, 6.216, 14.537], [0.01, 2.063, 14.488], [-0.02, 6.221, 14.526], [-4.139, 4.151, 15.85], [4.181, 4.147, 15.754], [-0.016, 4.136, 15.726], [-2.069, 6.22, 15.833], [2.093, 2.055, 15.775], [-2.068, 2.083, 15.729], [-2.064, 4.114, 16.945], [-6.198, 4.164, 16.985], [2.074, 4.15, 16.853], [-4.241, 6.602, 18.597], [-0.067, 2.074, 18.424], [0.12, 5.951, 18.416], [2.609, 6.562, 20.603], [-0.609, 9.281, 20.621], [4.885, 8.406, 20.565], [-2.628, 7.307, 20.641], [2.823, 3.697, 20.64], [-0.356, 7.037, 20.593], [5.139, 5.705, 20.685], [1.969, 8.728, 20.763], [4.043, 4.747, 22.468], [0.938, 7.863, 22.504], [6.132, 6.792, 22.49], [-1.131, 5.774, 22.497], [1.469, 5.318, 22.439], [-1.658, 8.375, 22.557], [3.576, 7.356, 22.476], [0.436, 10.454, 22.508], [2.5, 6.305, 24.402], [-0.608, 9.413, 24.402], [4.572, 8.377, 24.402], [-2.68, 7.341, 24.402], [3.018, 3.715, 24.402], [-0.09, 6.823, 24.402], [5.089, 5.787, 24.402], [1.982, 8.895, 24.402], [4.053, 4.751, 26.484], [0.946, 7.859, 26.484], [6.125, 6.823, 26.484], [-1.126, 5.787, 26.484], [1.464, 5.269, 26.484], [-1.644, 8.377, 26.484], [3.536, 7.341, 26.484], [0.428, 10.448, 26.484]]}, "structure_relaxed_by_DFT": {"cell_angstrom": [[4.143, 4.143, 0.0], [-8.287, 4.143, 0.0], [0.0, 0.0, 31.984]], "elements": ["Br", "Br", "Br", "La", "La", "La", "O", "O", "O", "O", "O", "O", "La", "La", "La", "Br", "Br", "Br", "Br", "Br", "Br", "La", "La", "La", "O", "O", "O", "O", "O", "O", "La", "La", "La", "Br", "Br", "Br", "Cr", "Cr", "Cr", "Cr", "Cr", "Cr", "Cr", "Cr", "Cr", "Cr", "Cr", "Cr", "Cr", "Cr", "Cr", "Cr", "Cr", "Cr", "Cr", "Cr", "Cr", "Cr", "Cr", "Cr", "Cr", "Cr", "Cr", "Cr", "Cr", "Cr", "Cr", "Cr"], "positions_angstrom": [[-2.073, 4.141, 5.5], [-6.217, 4.141, 5.5], [2.07, 4.141, 5.5], [-4.145, 6.213, 7.087], [-0.002, 2.07, 7.087], [-0.002, 6.213, 7.087], [-4.146, 4.142, 8.278], [4.141, 4.142, 8.278], [-0.002, 4.142, 8.278], [-2.074, 6.214, 8.278], [2.07, 2.07, 8.278], [-2.074, 2.07, 8.278], [-2.074, 4.142, 9.472], [-6.217, 4.142, 9.472], [2.07, 4.142, 9.472], [-4.143, 6.215, 10.97], [0.0, 2.072, 10.97], [-4.143, 2.072, 10.97], [-2.091, 4.165, 12.966], [-6.218, 4.155, 12.964], [2.061, 4.157, 12.96], [-4.161, 6.243, 14.443], [-0.02, 2.094, 14.421], [-0.022, 6.239, 14.446], [-4.163, 4.182, 15.666], [4.13, 4.169, 15.621], [-0.031, 4.163, 15.614], [-2.101, 6.244, 15.643], [2.049, 2.093, 15.636], [-2.084, 2.102, 15.614], [-2.094, 4.164, 16.851], [-6.231, 4.176, 16.833], [2.042, 4.175, 16.803], [-4.211, 6.434, 18.343], [-0.057, 2.09, 18.268], [0.015, 6.138, 18.176], [2.556, 6.331, 20.626], [-0.545, 9.359, 20.644], [4.622, 8.382, 20.64], [-2.639, 7.311, 20.67], [3.044, 3.682, 20.635], [-0.078, 6.843, 20.641], [5.16, 5.72, 20.63], [2.018, 8.862, 20.697], [4.095, 4.725, 22.694], [0.985, 7.83, 22.705], [6.168, 6.793, 22.687], [-1.081, 5.769, 22.709], [1.516, 5.256, 22.68], [-1.603, 8.353, 22.696], [3.598, 7.318, 22.704], [0.466, 10.421, 22.717], [2.545, 6.283, 24.766], [-0.563, 9.39, 24.766], [4.616, 8.354, 24.766], [-2.635, 7.319, 24.766], [3.062, 3.693, 24.766], [-0.045, 6.801, 24.766], [5.134, 5.765, 24.766], [2.027, 8.872, 24.766], [4.098, 4.729, 26.848], [0.991, 7.836, 26.848], [6.17, 6.801, 26.848], [-1.081, 5.765, 26.848], [1.509, 5.247, 26.849], [-1.599, 8.354, 26.849], [3.58, 7.319, 26.849], [0.473, 10.426, 26.849]]}, "notes_on_the_results": {"warnings": ["The ceramic itself would cleave for less than the work of adhesion, at 0.47 J/m²."]}, "run_times": ["search of a film's placings with PET-MAD (68 atoms): 47 s on 16 vCPUs (AMD EPYC).", "r²SCAN+rVV10 relaxation of a slab in our DFT code, 6 runs (32 to 68 atoms): 25 to 888 s each on 16 vCPUs (AMD EPYC, Intel Xeon).", "r²SCAN+rVV10 levels of a slab in our DFT code (68 atoms): 110 s on 16 vCPUs (AMD EPYC)."]}